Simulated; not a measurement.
{"formula": "VCo2B4", "space_group": "Immm", "property": "plasma frequency and Fermi velocity", "method": {"name": "r²SCAN", "program": "The DFT code and BoltzTraP2 26.3.1", "known_error": "In our tests on 28 metals, its plasma frequencies missed the measured ones by 13% in the median and were mostly too high, most of all in the magnets Fe and FeSn, at 1.7 and 2.6 times the measured."}, "notes": ["BoltzTraP2 interpolated the bands from 605 irreducible k-points. The sums over the Fermi surface are at 300 K, without spin–orbit coupling. The plasma frequency is Drude's, unscreened. All electrons are taken to have one mean free path λ, which isn't calculated. Correlations that make electrons heavier are left out."], "structure": {"cell": {"a": 2.957, "b": 2.972, "c": 12.227}, "sites": [["V", "2a", 0, 0, 0], ["Co", "4j", 0.5, 0, 0.1851], ["B", "4i", 0, 0, 0.4289], ["B", "4j", 0.5, 0, 0.3508]], "relaxed_in": "r²SCAN", "starting_structure": "a calculated one, made by putting other elements into a structure from the Materials Project or the Crystallography Open Database and relaxing it with the learned potential PET-OMat"}, "values": {"plasma_frequency_eV": 4.27, "rms_fermi_velocity_1e5_m_per_s": 4.22, "resistivity_times_mean_free_path_1e-16_ohm_m2": 12.1, "lowest_plasma_frequency_eV": 3.48, "highest_plasma_frequency_eV": 4.93, "resistivity_times_mean_free_path_along_best_axis_1e-16_ohm_m2": 9.07, "resistivity_times_mean_free_path_along_worst_axis_1e-16_ohm_m2": 18.3}, "ground_state": {"method": "r²SCAN", "program": "dft", "energy_above_hull_meV_per_atom": 0, "magnetic_order": "none"}, "notes_on_the_results": {"notes": ["The plasma frequency is 4.93 eV along b, 4.27 along a and 3.48 along c, with a root mean square of 4.27. On their own k-mesh, these sums have 0.30 states per eV and atom at the Fermi level.", "The resistivity times λ is 9.07 × 10⁻¹⁶ Ω m² along b, 11.9 along a and 18.3 along c, with a harmonic mean of 12.1."]}, "run_times": {"this_property": ["r²SCAN single point with band energies, 2 runs (7 atoms, 800 k-points): 13 s (bands at 229 k-points) and 15 s (bands at 320 k-points) on 4 vCPUs (AMD EPYC).", "r²SCAN single point with band energies (7 atoms, 800 k-points, bands at 605 k-points): 9 s on 16 vCPUs (AMD EPYC).", "BoltzTraP2, band interpolation and Boltzmann transport, 2 runs (7 atoms): 4 s (3 bands, 229 irreducible k-points) and 6 s (4 bands, 605 irreducible k-points) on 4 vCPUs (Intel Xeon).", "Together these used 4.9 vCPU-minutes."]}}